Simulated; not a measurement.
{"formula": "Ba3PN", "space_group": "Pmc2_1", "property": "refractive index and optical absorption", "method": {"name": "r²SCAN+rVV10 by independent particles, moved to HSE06's gap, without excitons, local fields, phonons or spin–orbit coupling", "program": "dft", "known_error": "In our tests on 54 crystals with direct gaps over 1.2 eV, it missed the refractive index measured below the gap by 3% on average, while Abbe numbers were about a quarter too high, and absorption near the edge was often only half the measured."}, "notes": ["The onsets share the error of HSE06's gap. In our tests on 150 semiconductors to which it gave 1 to 4 eV, HSE06 missed the measured gap by 0.3 eV on average, and was up to about 1 eV too narrow in ionic ones.", "The remaining notes are on the crystal's structure and ground state.", "The gap in r²SCAN+rVV10 is typically 20 to 30% too narrow, by our tests."], "caution": "Some of these results are doubtful; see the notes after them.", "structure": {"cell": {"a": 5.179, "b": 7.78, "c": 7.654}, "sites": [["Ba", "2a", 0, 0.0741, 0], ["Ba", "2a", 0, 0.4216, 0.396], ["Ba", "2b", 0.5, 0.2279, 0.6892], ["P", "2b", 0.5, 0.1958, 0.2494], ["N", "2a", 0, 0.2879, 0.7473]], "relaxed_in": "r²SCAN+rVV10", "starting_structure": "a calculated one from the Alexandria database"}, "values": {"refractive_index_at_long_wavelengths": 2.68, "electronic_permittivity": 7.18, "refractive_index_at_589_nm": 3.15, "refractive_index_at_589_nm_by_polarisation": {"along a": 3.12, "along b": 3.2, "along c": 3.14}, "birefringence_at_long_wavelengths": 0.033, "birefringence_at_589_nm": 0.078, "abbe_number": null, "onset_of_direct_absorption_at_1_per_μm_eV": 1.81, "onset_above_band_gap_eV": 0.15, "onset_of_direct_absorption_at_10_per_μm_eV": 2.59, "direct_absorption_at_589_nm_per_μm": 2.3, "efficiency_of_an_ideal_solar_cell_0.5_μm_thick_by_direct_absorption_percent": 23.7}, "ground_state": {"method": "r²SCAN+rVV10", "program": "dft", "energy_above_hull_meV_per_atom": 40, "magnetic_order": "none"}, "notes_on_the_results": {"notes": ["Every transition is moved up by 0.53 eV, which makes the least direct gap 1.69 eV, as in HSE06. The band gap in HSE06 is 1.66 eV, and without phonons nothing is absorbed between the two.", "The transition across r²SCAN+rVV10's least direct gap, at Γ, is weak: its Kane energy 2|p|²/m is 0.43 eV, as a mean over polarisations (1.2 along a, 0.14 along b and 0.00 along c). That is summed over the 2 transitions within about 0.03 eV of the lowest. The first transition at that point whose mean Kane energy is 1 eV or more lies 0.97 eV higher.", "Some polarisation reaches 1 per μm at 1.73 eV, and at 1.99 eV all of them do, a spread of 0.26 eV. By axis, it is first reached at 1.73 eV along a, 1.99 eV along b and 1.96 eV along c.", "Up to 9 eV, the mean ε₂, smoothed by 0.1 eV, has a peak of 11 at 3.3 eV.", "Light of 589 nm lies above the direct gap, so the index there is the real part of a complex one, which we haven't tested and which can change fast with the wavelength. The mean index rises by 0.4205 from 656 to 486 nm, for an Abbe number of 5.1, which doesn't count, since the crystal absorbs at or near those wavelengths.", "Sunlight (AM1.5G) offers 23.8 mA/cm² above the band gap of 1.66 eV, of which a film 500 nm thick on a mirror, with no reflection at its front, absorbs 19.0. With only the radiative loss of a perfect absorber with that gap, a film's efficiency would be 23.7%.", "The remaining notes are on the crystal's structure and ground state.", "The crystal lies 40 meV per atom above another structure of this formula, one from our own calculations in space group P2_1/c."]}, "run_times": {"this_property": ["HSE06 single point with band energies (10 atoms, 54 k-points, bands at 6 k-points): 22 s on 16 vCPUs (AMD EPYC).", "r²SCAN+rVV10 single point with independent-particle optics (10 atoms, 54 k-points, 125 bands, k·p interpolation between the k-points): 59 s on 4 vCPUs (AMD EPYC).", "r²SCAN+rVV10 single point with independent-particle optics (10 atoms, 54 k-points, 1 k-point for the optics, 47 empty bands): 38 s on 4 vCPUs (AMD EPYC).", "Together these used 12 vCPU-minutes."]}}